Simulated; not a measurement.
{"formula": "TlSn2Br5", "space_group": "I4/mcm", "property": "Seebeck coefficient against doping and temperature", "of": {"carriers": "holes"}, "method": {"name": "Boltzmann equation at a constant relaxation time, on r²SCAN's bands with spin–orbit coupling and without rVV10", "program": "The DFT code and BoltzTraP2 26.3.1", "known_error": "In our only tests with gaps over 1 eV in r²SCAN, on three oxides and TiCoSb, whose gaps reach 2.2 eV, it fell short of all 14 measured coefficients, typically by a third."}, "notes": ["BoltzTraP2 interpolated the bands from 193 k-points that symmetry leaves distinct, and misses further points near the edges by about 1 meV.", "Each mass is that of one parabolic band with as many holes and the same conductivity or Seebeck coefficient.", "The values without an axis are for grains of all orientations side by side.", "While one sign of carrier conducts, the coefficient depends on how the relaxation time changes with energy, and not on its length. The second set of values has scattering in proportion to the density of states, which in doped crystals missed measurements by more, nearly always falling short, and sometimes had the wrong sign.", "The highest power factor is sought among the dopings of 10¹⁷ to 10²¹ per cm³ that give the coefficient the carriers' own sign, and leave the Fermi level within 0.5 eV of the gap.", "Doping only moves the Fermi level in the static crystal's bands, which is crude at 10²¹ per cm³. Phonon drag and polarons are left out, and whether the crystal can be so doped or so heated isn't calculated.", "The remaining notes are on the crystal's structure and ground state.", "Without spin–orbit coupling, the gap in r²SCAN+rVV10 of a halide of Tl or Pb is typically about 10% too narrow."], "values": {"net_doping_per_cm3": [1e+18, 1e+19, 1e+20, 1e+21], "seebeck_coefficient_microvolt_per_K": {"300 K": [676, 477, 279, 92], "600 K": [739, 541, 343, 149], "900 K": [775, 577, 379, 182]}, "seebeck_coefficient_with_scattering_by_density_of_states_microvolt_per_K": {"300 K": [653, 455, 257, 61], "600 K": [716, 518, 319, 128], "900 K": [764, 566, 368, 178]}, "seebeck_coefficient_by_axis_microvolt_per_K": {"a": {"300 K": [674, 476, 278, 93], "600 K": [742, 543, 345, 153], "900 K": [780, 581, 383, 188]}, "c": {"300 K": [678, 480, 281, 90], "600 K": [735, 537, 338, 142], "900 K": [767, 569, 371, 173]}}, "conductivity_over_relaxation_time_1e18_per_ohm_m_s": {"300 K": [0.017, 0.17, 1.6, 14], "600 K": [0.013, 0.13, 1.2, 11], "900 K": [0.01, 0.1, 1.0, 9.0]}, "conductivity_over_relaxation_time_by_axis_1e18_per_ohm_m_s": {"a": {"300 K": [0.016, 0.16, 1.5, 13], "600 K": [0.012, 0.12, 1.2, 10], "900 K": [0.0098, 0.098, 0.97, 8.8]}, "c": {"300 K": [0.018, 0.18, 1.8, 15], "600 K": [0.014, 0.14, 1.4, 12], "900 K": [0.011, 0.11, 1.1, 9.4]}}, "fermi_level_below_the_valence_band_top_eV": {"300 K": [-0.15, -0.09, -0.03, 0.06], "600 K": [-0.35, -0.23, -0.11, 0.03], "900 K": [-0.57, -0.39, -0.21, -0.01]}, "conductivity_mass_in_electron_masses": {"300 K": [1.7, 1.7, 1.7, 2.0], "600 K": [2.2, 2.2, 2.3, 2.6], "900 K": [2.8, 2.8, 2.8, 3.1]}, "seebeck_mass_in_electron_masses": {"300 K": [4.1, 4.1, 4.0, 3.3], "600 K": [3.4, 3.4, 3.3, 3.0], "900 K": [3.0, 3.0, 2.9, 2.7]}, "highest_power_factor_over_relaxation_time_1e10_W_per_m_K2_s": {"300 K": 16, "600 K": 25, "900 K": 30}, "doping_at_that_power_factor_per_cm3": {"300 K": 3e+20, "600 K": 7e+20, "900 K": 9e+20}, "seebeck_coefficient_at_that_power_factor_microvolt_per_K": {"300 K": 175, "600 K": 184, "900 K": 189}, "gap_of_these_bands_eV": 2.47}, "structure": {"cell": {"a": 8.291, "c": 14.249}, "sites": [["Tl", "4a", 0, 0, 0.25], ["Sn", "8h", 0.1749, 0.6749, 0], ["Br", "4c", 0, 0, 0], ["Br", "16l", 0.1604, 0.6604, 0.3606]], "relaxed_in": "r²SCAN+rVV10", "starting_structure": "a calculated one from the Materials Project"}, "ground_state": {"method": "r²SCAN+rVV10", "program": "dft", "energy_above_hull_meV_per_atom": 0, "magnetic_order": "none"}, "notes_on_the_results": {"notes": ["The bands have a gap of 2.47 eV, against a gap of 2.53 eV without spin–orbit coupling.", "Within 0.3 eV of their top, the valence bands have maxima at a point near k = (0.65, 0.18, 0) (one valley), at the zone-boundary point k = (0.5, 0, 0.5) (2 valleys, 0.12 eV lower), at the zone-boundary point k = (0.5, 0.5, 0) (2 valleys, 0.12 eV lower) and at a point near k = (0.23, 0.23, 1) (4 valleys, 0.28 eV lower). Here k is in the reciprocal axes of the conventional cell. Valleys with a barrier of under 15 meV between them count as one."]}, "run_times": {"this_property": ["r²SCAN single point, 2 runs (16 atoms): 7 s (3×3×3 k-mesh) and 11 s (75 k-points) on 4 vCPUs (AMD EPYC).", "r²SCAN single point with band energies (16 atoms, 3×3×3 k-mesh, bands at 38 k-points): 9 s on 16 vCPUs (AMD EPYC).", "r²SCAN single point with band energies (16 atoms, 3×3×3 k-mesh, bands at 20 k-points): 12 s on 4 vCPUs (AMD EPYC).", "r²SCAN+SOC single point with band energies, 3 runs (16 atoms, 3×3×3 k-mesh): from 15 s (bands at 12 k-points) to 82 s (bands at 130 k-points) on 16 vCPUs (AMD EPYC), summing to 2.5 min.", "BoltzTraP2, band interpolation and Boltzmann transport (16 atoms, 15 bands, 193 irreducible k-points): 6 s on 4 vCPUs (AMD EPYC).", "BoltzTraP2, band interpolation and search for valleys (16 atoms, 15 bands, 193 irreducible k-points): 3 s on 4 vCPUs (AMD EPYC).", "Together these used 44 vCPU-minutes."]}}